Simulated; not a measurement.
{"formula": "BaSr2Sb2", "space_group": "P-3m1", "property": "electronic permittivity and Born charges", "method": {"name": "HSE06 perturbation theory, with the ions held, on the structure from r²SCAN+rVV10", "program": "dft", "known_error": "In our tests of HSE06 on 19 crystals without moments, the electronic permittivity was typically 2% from the measured one, and at worst 35% too low."}, "notes": ["The indices and the reflectance, at normal incidence, hold well below the gap and above the vibrations, and the polarisability is by Clausius and Mossotti's relation. A single permittivity is a mean over directions, and the single index and the reflectance follow from the mean electronic permittivity. The principal indices are listed lowest first, and the birefringence is their spread.", "Tensors have x along a and y in the plane of a and b, and a Born tensor is that of the atom at its site's listed position, with a row for each direction of the field.", "The structure's stability wasn't tested in HSE06.", "The values leave out spin–orbit coupling.", "The remaining notes are on the crystal's structure and ground state.", "The gap in r²SCAN+rVV10 is typically 20 to 30% too narrow, by our tests."], "caution": "Some of these results are doubtful; see the notes after them.", "structure": {"cell": {"a": 5.442, "c": 8.195}, "sites": [["Ba", "1a", 0, 0, 0], ["Sr", "2d", "1/3", "2/3", 0.3485], ["Sb", "2d", "1/3", "2/3", 0.765]], "relaxed_in": "r²SCAN+rVV10", "starting_structure": "a calculated one, made by putting other elements into a structure from the Materials Project or the Crystallography Open Database and relaxing it with the learned potential PET-OMat"}, "values": {"electronic_permittivity": 6.87, "refractive_index": 2.62, "principal_refractive_indices": [2.598, 2.598, 2.668], "birefringence": 0.07, "reflectance_below_the_gap": 0.2, "electronic_polarisability_Å3_per_formula_unit": 33.2, "electronic_permittivity_tensor": [[6.75, 0, 0], [0, 6.75, 0], [0, 0, 7.12]], "born_charges_e": [{"site": "Ba", "mean": 2.4, "tensor": [[2.66, 0, 0], [0, 2.66, 0], [0, 0, 1.88]]}, {"site": "Sr", "mean": 1.88, "tensor": [[1.76, 0, 0], [0, 1.76, 0], [0, 0, 2.11]]}, {"site": "Sb", "mean": -3.08, "tensor": [[-3.09, 0, 0], [0, -3.09, 0], [0, 0, -3.04]]}]}, "ground_state": {"method": "r²SCAN+rVV10", "program": "dft", "energy_above_hull_meV_per_atom": 7, "magnetic_order": "none"}, "notes_on_the_results": {"notes": ["Where the gap without exact exchange is narrow or closed, as it is here, HSE06's electronic permittivity can be far off."]}, "run_times": {"this_property": ["HSE06 single point (5 atoms, 36 k-points): 45 s on 16 vCPUs (Intel Xeon).", "HSE06 DFPT permittivity and Born charges with their ground state, 2 runs (5 atoms): 3.1 min (36 k-points) and 13 min (100 k-points, 144-point k-mesh for the field's response in a reduced basis, 18-point k-mesh for the exact exchange in that response) on 16 vCPUs (Intel Xeon).", "Together these used 4.6 vCPU-hours."]}}